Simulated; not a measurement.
{"formula": "NbCrPd6", "space_group": "P4/mmm", "property": "magnetic ground state among collinear orders", "method": {"name": "r²SCAN", "program": "dft", "known_error": "On metals of V to Ni other than oxides and halides in our tests, it told rightly whether a magnet has a net moment or is an antiferromagnet in 82 of 96, made strong magnets' net moments 14% too large on average, and gave moments to 13 of 22 that have no magnetic order. Its competing phases and elements may have used any of our builds. Put on one zero, their energies agreed within 0.13 meV per atom in nine of ten, but about one magnetic run in fifty ended in another state."}, "notes": ["The moments are spins alone, and a site's is that within a sphere whose radius is about 0.4 of its atom's shortest bond.", "Plain r²SCAN's moments in the antiferromagnetic metals that we tested were about right where the measured ones are large, but 1 to 2 μB too high where those are about 2 μB or less. Plain r²SCAN also gives moments, small or large, to many metals that have no magnetic order."], "caution": "Some of these results are doubtful; see the notes after them.", "values": {"magnetic_order": "antiferromagnetic", "kind_of_order_is_decided_in_this_method": true, "net_moment_μB_per_formula_unit": 0.0, "site_moments_μB": {"Cr": [3.57, -3.57]}, "list_of_orders": [{"order": "the ground state's order (spins opposed in all of the Cr–Cr pairs at 3.93 Å and all at 7.82 Å)", "energy_meV_per_magnetic_atom": -13.3}, {"order": "spins opposed in none of the Cr–Cr pairs at 3.93 Å and all at 7.82 Å", "energy_meV_per_magnetic_atom": -7.1}, {"order": "parallel spins", "energy_meV_per_magnetic_atom": 0}, {"order": "spins opposed in all of the Cr–Cr pairs at 3.93 Å and none at 7.82 Å", "energy_meV_per_magnetic_atom": 14.5}]}, "structure": {"cell": {"a": 3.925, "c": 7.833}, "sites": [["Nb", "1a", 0, 0, 0], ["Cr", "1b", 0, 0, 0.5], ["Pd", "1c", 0.5, 0.5, 0], ["Pd", "1d", 0.5, 0.5, 0.5], ["Pd", "4i", 0, 0.5, 0.2452]], "relaxed_in": "r²SCAN", "starting_structure": "a calculated one from the Alexandria database"}, "ground_state": {"method": "r²SCAN", "program": "dft", "energy_above_hull_meV_per_atom": 0}, "notes_on_the_results": {"notes": ["By their coarse meshes of k-points, the list's energies can be several meV off.", "Spins are opposed in all of the Cr–Cr pairs at 3.93 Å and in none at 5.55 Å. The spins form alternating (111) layers, 2.6 Å apart.", "This is the lowest state found from six collinear starts. The list's distances and energies, per Cr, are from rougher runs with fewer k-points, on the structure relaxed from parallel spins. With the two compared states relaxed and with the full k-points, this state lies 11.4 meV per Cr below parallel spins. The list leaves out further states, from +87 up."]}}